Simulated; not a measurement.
{"property": "capture of carriers at a defect's level", "host": "4H-SiC", "formula": "SiC", "space_group": "P6_3mc", "defect": "an interstitial C next to an interstitial O", "symbol": "C_i–O_i", "level": "(-1/-2)", "series": ["Capture at the levels of C_i–O_i in 4H-SiC", "Capture at the (-1/-2) level of C_i in 4H-SiC, alone and with a neighbouring defect", "Capture at the (-1/-2) level of O_i in 4H-SiC, alone and with a neighbouring defect"], "method": "Every value is calculated by DFT, and not measured, in our plane-wave PAW DFT code. Each is under its method's name: the screened hybrid HSE06; DD-r²SCAN, which is r²SCAN with a share of 1/ε∞ = 0.151 of unscreened exact exchange; the middle-range hybrid HISS; or plain r²SCAN, whose gap is too narrow. The cell has 160 sites, on r²SCAN's lattice, with a shifted 2×2×2 k-mesh and smooth cutoffs centred on 510 eV (HSE06 and HISS) and 540 eV (DD-r²SCAN and r²SCAN). Each charge's start came from a search of many sites, shapes and spins in r²SCAN and HSE06, on an earlier build. HSE06 relaxed those starts. To find two states that a downhill path joins, one charge's structure is then given the other charge and relaxed. Each method relaxed both states at those spins, and followed each along the line through the minima, with closed shells kept unpolarised. Lower electronic states were searched for at both minima's structures, and not at the other points. The points take a looser SCF tolerance than the default, which moved a test's energy by under 0.2 meV. Where the carrier leaves its orbital on the defect, the difference of the two curves is extended as a straight line. Levels have Kumagai and Oba's correction (Phys. Rev. B 89, 195205), and count from that method's own band edges. The ions beyond the cell are added, as a second vibration that a point charge displaces, to the relaxation energies, Huang–Rhys factors, light, barriers and cross-sections. Cross-sections follow Alkauskas, Yan and Van de Walle (Phys. Rev. B 90, 075202), on each method's anharmonic curves. All take HSE06's electron–phonon coupling with the bands within 26 meV of the edge, uncorrected for the cell's charge, and a point charge's Sommerfeld factor at HSE06's harmonic mean mass. That analysis is by our own code. There is no spin–orbit coupling, dispersion term, vibrational entropy or narrowing of the gap by vibrations.", "lab_check": {"result": "This kind missed most of the marks that were set before it was compared with measurements. Only its levels passed. The figures are HSE06's, mostly for Si, Ge and GaN, and no gate oxide or silicon nitride was checked.", "levels": "Passed in HSE06 and DD-r²SCAN, and missed in the other two. 55 of 57 were found, and missed by 0.13 eV on average (10% of the gap), and by up to 0.67. DD-r²SCAN's missed by 0.13, HISS's by 0.18 and r²SCAN's by 0.28. Differences within a host missed by 0.14 eV, which is 90% of their mean size, though those over 0.2 eV had the right sign in 93% of pairs. The only three in oxides (Ga₂O₃ and ZnO) were all about 0.4 eV too shallow (34 to 71% of their depth). HSE06's gaps of GaN and AlN are 8% too narrow, and the other hybrids' 5 to 16% too wide. Oxides' gaps may be further off.", "relaxation_energies": "Missed. 20 were too large by 0.17 eV on average (53% of the measured mean), as an offset and not a factor, and the other hybrids' were larger still. In GaN about 0.07 eV of that comes from how the measured ones are defined. Changes within a host were good to 28%, and those over 0.1 eV had the right sign in 96% of pairs. Ten phonon energies were 37% too low, largely as they leave out the ions beyond the cell.", "light": "Missed. All 16 energies were too low, by 0.45 eV on average (17%; DD-r²SCAN's missed by 12% and HISS's by 11%) and by up to 1.3 in ZnO, though changes over 0.2 eV within a host all had the right sign. Ten widths in GaN were within 11% on average, but their order was unreliable.", "cross_sections": "Missed badly. 30 of 44 got a value. The 16 that release under three times their relaxation energy were off by a median factor of 10, and by up to 10⁵. The other 14 were off by a median factor of about 6,000, and by up to 10¹⁰ or more, nearly all too low, as were all 7 at attractive centres.", "barriers": "Missed. The cross-sections' own had a value for only 11, which missed by 0.02 eV on average, or as much as their size. Of the 16 classical barriers on the curves, 8 were under 0.1 eV, and the rest were 0.12 to 2.3 eV. So a high barrier or a small cross-section here doesn't show that the real capture is slow."}, "known_error": "A random sample, of 69 levels of 25 defects, was repeated in HSE06 in a cell about twice as large, at one k-point. In gaps over 2 eV the levels moved by 0.3% of the gap on average, the relaxation energies by 1.5% of their mean and the barriers by 5% of theirs. In narrower gaps those were 1.3%, 7% and 27%, the last mostly in a few cases. Cross-sections typically moved under twofold, but at worst by over 10⁵ (in Ge). By the later, fuller set of those repeats, about one in nine distances between the minima, and one in seven Huang–Rhys factors, moved by 10% or more. Searching 26 crossings in all coordinates changed their barriers by about 20% of their mean, and lowered 5 by over 0.1 eV. In a small cell, VASP's HSE06 repeated 172 sums of the two relaxation energies to 0.3% of their mean in the wider gaps, and to 0.5% in the narrower. In one more it ended in another electronic state, and was 55% higher. A barrier that rests on an extended curve is rough. Searching 61 defects again, with three times the random moves, found a lower state at 7 of their 183 stable charges (4%).", "definitions": "Q is the mass-weighted distance along the straight line from the higher charge's minimum (x = 0) to the lower's (x = 1). A charge's relaxation energy is its energy at the other's structure above its own minimum. Its phonon energy is from the cell's curvature along Q about that minimum, and its Huang–Rhys factor counts the phonons in its relaxation. A barrier on the curves is the least classical energy at which the two states meet, with the carrier at its band's edge. Tunnelling or a crossing off the line can make a real activation energy far lower, and a repulsive centre's field adds to it. Marcus's is (released − λ)²/4λ, for the mean relaxation energy λ, where the two are within twofold. A capture is inverted if it releases more than the final charge's relaxation energy. Light's energies are vertical ones, between the level and that band's edge. They're given where they lie in the gap and both charges keep the carrier on the defect, and don't show that it glows. A width is at half height, for a Gaussian. It takes one vibration along the line for all those in the cell, and so is narrower than they would give wherever soft and stiff ones both take part. A cross-section is for direct capture by many phonons alone, into one final structure, and is the coefficient over √(3kT/m), with the density-of-states mass. It leaves out capture through excited or hydrogen-like states, other vibrations, Auger capture and light, so a real one can be far larger. The carrier is taken to be in its band, though many oxides trap holes by themselves. A host's atom between the sites, with an empty site beside it, has sometimes just swung aside by about 1 Å, with its bonds whole. A small v is a vacancy.", "notes_with_values_in_HSE06_unless_they_name_another_method": ["Some of these results are doubtful; see the notes after them."], "band_gap_eV": {"HSE06": 3.14, "DD-r²SCAN": 3.5, "HISS": 3.68, "r²SCAN": 2.61}, "level_above_valence_band_eV": {"HSE06": 2.93, "DD-r²SCAN": 3.15, "HISS": 3.38, "r²SCAN": 2.57}, "distance_between_the_minima_u½Å": {"HSE06": 2.94, "DD-r²SCAN": 2.92, "HISS": 2.94, "r²SCAN": 2.89}, "longest_move_of_an_atom_Å": {"HSE06": 0.45, "DD-r²SCAN": 0.45, "HISS": 0.45, "r²SCAN": 0.45}, "part_of_each_relaxation_energy_from_ions_beyond_the_cell_eV": 0.09, "states": [{"charge": -1, "net_spin_μB": 1, "structure_in_HSE06": "One O lies between the sites, with 1 C at 1.41 Å and 3 Si at 1.93 to 1.94 Å. One C lies 0.83 Å from a 4-fold site of C, with 1 C at 1.40 Å, 1 O at 1.41 Å and 2 Si at 1.83 to 1.84 Å. Those two atoms are 1.41 Å apart. Of the host's other atoms, these have drawn apart: Si–C from 1.88 to 2.61 Å and Si–C from 1.88 to 2.57 Å.", "relaxation_energy_eV": {"HSE06": 0.83, "DD-r²SCAN": 0.9, "HISS": 1.0, "r²SCAN": 0.8}, "phonon_energy_meV": {"HSE06": 38, "DD-r²SCAN": 40, "HISS": 41, "r²SCAN": 39}, "Huang_Rhys_factor": {"HSE06": 20.0, "DD-r²SCAN": 21.0, "HISS": 23.0, "r²SCAN": 19.0}}, {"charge": -2, "net_spin_μB": 0, "structure_in_HSE06": "One O lies between the sites, with 1 C at 1.42 Å and 3 Si at 1.86 to 2.02 Å. One C lies 0.97 Å from a 4-fold site of C, with 1 O at 1.42 Å, 1 C at 1.47 Å and 2 Si at 1.74 to 1.88 Å. Those two atoms are 1.42 Å apart. Of the host's other atoms, these have drawn apart: Si–C from 1.88 to 2.86 Å.", "relaxation_energy_eV": {"HSE06": 0.55, "DD-r²SCAN": 0.56, "HISS": 0.59, "r²SCAN": 0.48}, "phonon_energy_meV": {"HSE06": 55, "DD-r²SCAN": 55, "HISS": 57, "r²SCAN": 53}, "Huang_Rhys_factor": {"HSE06": 9.2, "DD-r²SCAN": 9.3, "HISS": 9.6, "r²SCAN": 8.2}}], "electron_capture": {"reaction": "C_i–O_i(-1) + e⁻ → C_i–O_i(-2)", "centre": "repulsive", "energy_released_eV": {"HSE06": 0.21, "DD-r²SCAN": 0.35, "HISS": 0.31, "r²SCAN": 0.04}, "Marcus's_barrier_eV": {"HSE06": 0.08, "DD-r²SCAN": 0.05, "HISS": 0.08, "r²SCAN": 0.14}, "absorbed_light_that_frees_the_carrier_eV": {"HSE06": 1.04, "DD-r²SCAN": 1.25, "HISS": 1.3, "r²SCAN": 0.84}, "direct_multiphonon_cross_section_at_300_K_cm²": {"HSE06": 2.4e-19, "DD-r²SCAN": 1.5e-17, "HISS": 1.4e-18, "r²SCAN": 7.5e-21}, "its_range_among_the_hybrids_in_decades": 1.8, "in_HSE06": {"coupling_eV_per_u½Å": 0.034, "coupling_taken_at": "C_i–O_i(-2)", "Sommerfeld_factor_at_300_K": 0.014, "coefficient_at_300_K_cm³_per_s": 4.7e-12, "cross_section_cm²": {"150 K": 4.2e-22, "450 K": 3.2e-18}, "its_activation_energy_near_300_K_eV": 0.19}}, "hole_capture": {"reaction": "C_i–O_i(-2) + h⁺ → C_i–O_i(-1)", "centre": "attractive", "energy_released_eV": {"HSE06": 2.93, "DD-r²SCAN": 3.15, "HISS": 3.38, "r²SCAN": 2.57}, "barrier_rests_on_an_extended_curve_in": "HSE06, DD-r²SCAN and HISS", "barrier_on_the_curves_eV": {"HSE06": "over 2.5", "DD-r²SCAN": "over 2.5", "HISS": "over 2.5", "r²SCAN": "not found, as too few points count"}, "Marcus's_barrier_eV": {"HSE06": 1.82, "DD-r²SCAN": 2.01, "HISS": 2.09, "r²SCAN": 1.44}, "emitted_light_eV": {"HSE06": 2.11, "DD-r²SCAN": 2.25, "HISS": 2.38, "r²SCAN": 1.77}, "its_width_at_0_K_eV": {"HSE06": 0.35, "DD-r²SCAN": 0.36, "HISS": 0.38, "r²SCAN": 0.34}, "doubts_on_the_cross_section": "In HSE06 the capture releases over three times its relaxation energy, where one vibration gives far too little, and other routes usually take over. An attractive centre often captures much faster through its hydrogen-like states.", "direct_multiphonon_cross_section_at_300_K_cm²": {"HSE06": "under 1e-24", "DD-r²SCAN": "under 1e-24", "HISS": "under 1e-24"}, "in_HSE06": {"coupling_eV_per_u½Å": 0.035, "coupling_taken_at": "C_i–O_i(-1)", "Sommerfeld_factor_at_300_K": 27.0}}, "agreement_between_methods": {"the_level_lies": {"in the gap's upper half": "HSE06, DD-r²SCAN, HISS and r²SCAN"}, "the_lower_barrier_on_the_curves_is": {"the electron's": "HSE06, DD-r²SCAN and HISS"}, "the_electron's_capture_is": {"not inverted": "HSE06, DD-r²SCAN, HISS and r²SCAN"}, "the_hole's_capture_is": {"inverted": "HSE06, DD-r²SCAN, HISS and r²SCAN"}, "range_of_λ_among_the_hybrids_as_percent_of_its_mean": 14}, "atoms_in_HSE06": {"orbital_that_takes_the_carrier": "By Löwdin's projections at x = 0.5 and one k-point, which can make like atoms differ, it has 43% on C2 (mostly p) and 13% on C1 (mostly p), and 5% on the half of the atoms that is furthest from the defect.", "bonds_and_near_distances_that_change_most_Å_from_-1_to_-2": ["Si2–C2 2.568 → 1.917", "Si1–C1 1.833 → 1.737", "C4–Si2 1.855 → 1.935", "Si5–O1 1.941 → 2.021", "Si4–O1 1.938 → 1.861", "C2–C1 1.405 → 1.474"], "columns": "atom | place at x = 0, in Å from the defect's middle | move to x = 1, in Å | moments at x = 0 and 1, in μB | Bader charges likewise", "nearest_atoms": ["C1 | 0.00 0.38 0.60 | -0.21 -0.11 0.05 | 0.10 0.00 | -0.86 -0.90", "O1 | 0.00 -0.38 -0.60 | -0.08 -0.03 0.01 | 0.01 0.00 | -1.50 -1.53", "C2 | 0.03 1.71 0.14 | 0.39 -0.15 0.17 | 0.43 0.00 | -1.56 -2.07", "Si1 | -1.69 0.08 1.25 | -0.14 -0.02 0.00 | 0.04 0.00 | 2.86 2.86", "Si2 | 1.69 0.09 1.25 | -0.08 0.20 -0.12 | 0.04 0.00 | 2.86 2.90", "Si3 | 0.01 1.26 -1.61 | 0.08 -0.04 0.13 | 0.06 0.00 | 2.91 2.91", "Si4 | -1.47 -1.39 -1.35 | 0.00 0.01 0.01 | 0.00 0.00 | 2.88 2.89", "Si5 | 1.48 -1.39 -1.35 | 0.03 -0.02 0.00 | 0.00 0.00 | 2.88 2.88", "C3 | -1.61 0.36 -2.16 | 0.01 0.03 0.04 | 0.02 0.00 | -2.83 -2.81", "C4 | 1.66 -1.62 0.55 | 0.02 0.09 -0.03 | 0.01 0.00 | -2.82 -2.81", "C5 | 1.62 0.36 -2.16 | 0.02 -0.03 0.01 | 0.02 0.00 | -2.83 -2.85", "C6 | -1.65 -1.64 0.55 | -0.05 -0.04 0.00 | 0.01 0.00 | -2.82 -2.81", "C7 | 3.05 1.17 0.50 | 0.13 0.01 -0.01 | 0.01 0.00 | -2.84 -2.85"]}, "curves_in_HSE06": {"columns": "x | Q in u½Å | the cell's energy in eV above its own minimum, of C_i–O_i(-1) | of C_i–O_i(-2). Brackets mark a point that the curve leaves out, as one charge's electrons are changing their state there or before it, and a dash one that wasn't obtained.", "points": ["-1.06 | -3.10 | 2.594 | (2.997)", "-0.80 | -2.34 | 1.409 | 1.819", "-0.55 | -1.61 | 0.619 | 1.056", "-0.36 | -1.05 | 0.245 | 0.706", "0.00 | 0.00 | 0.000 | 0.465", "0.25 | 0.73 | 0.078 | 0.429", "0.50 | 1.47 | 0.241 | 0.323", "0.75 | 2.20 | 0.437 | 0.127", "1.00 | 2.94 | 0.738 | 0.000", "1.29 | 3.80 | 1.522 | 0.378", "1.36 | 3.99 | 1.824 | 0.613", "1.51 | 4.42 | (2.771) | 1.444", "1.64 | 4.80 | (4.068) | 2.664"]}, "host_crystal": {"primitive_cell_Å": ["3.0779 0.0000 0.0000", "-1.5390 2.6655 0.0000", "0.0000 0.0000 10.0772"], "supercell_matrix": [[0, 4, 0], [2, -1, -1], [-5, -2, 0]], "nearest_image_Å": 12.3, "means_over_directions_in_r²SCAN": {"optical_permittivity": 6.64, "static_permittivity": 10.0, "mean_longitudinal_optical_phonon_meV": 121}, "masses_of_one_band_and_valley_in_HSE06": {"electron": {"density_of_states": 0.35, "harmonic_mean": 0.34}, "hole": {"density_of_states": 1.6, "harmonic_mean": 0.68}}}, "notes_on_the_results": {"notes_with_values_in_HSE06_unless_they_name_another_method": ["In HISS the carrier moves to other atoms on the way to the valence band, and the curves follow it. Its first orbital might give a lower barrier."]}, "run_times": ["HSE06 relaxation and search for lower electronic states in our DFT code, 3 runs (162 atoms): 32 to 37 s each on one H100.", "HSE06 in our DFT code: both charges' relaxations, the points of both curves, and the searches for lower electronic states (162 atoms): 229 s on one H100.", "HSE06 relaxation of the perfect supercell, and band edges in the primitive cell, in our DFT code (160 atoms): 17 s on one H200.", "HSE06 electron–phonon couplings with the band edges in our DFT code (162 atoms): 152 s on one H100.", "DD-r²SCAN in our DFT code: both charges' relaxations, the points of both curves, and the searches for lower electronic states (162 atoms): 278 s on one H100.", "DD-r²SCAN relaxation of the perfect supercell, and band edges in the primitive cell, in our DFT code (160 atoms): 22 s on one H200.", "HISS in our DFT code: both charges' relaxations, the points of both curves, and the searches for lower electronic states (162 atoms): 295 s on one H100.", "HISS relaxation of the perfect supercell, and band edges in the primitive cell, in our DFT code (160 atoms): 24 s on one H200.", "r²SCAN in our DFT code: both charges' relaxations, the points of both curves, and the searches for lower electronic states (162 atoms): 1,654 s on 32 vCPUs (AMD EPYC 9755).", "r²SCAN relaxation of the perfect supercell, and band edges in the primitive cell, in our DFT code (160 atoms): 27 s on 32 vCPUs (AMD EPYC)."]}